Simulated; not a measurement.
{"formula": "C13H11Cl2NO4", "space_group": "P-1", "property": "orbital make-up of the electronic states", "method": {"name": "r²SCAN+rVV10, with Löwdin's projections of the states", "program": "our DFT code", "known_error": "In our tests on 61 crystals, our DFT code and VASP agreed within 0.05 eV on a centre and 1 point on a share nine times in ten, but another choice of orbitals often changes a share by 10 to 60% of itself, and typically moves a centre by 0.1 eV, or by 0.3 for an early metal's d and 0.7 for a metal's p."}, "notes": ["Our DFT code projects the states on free atoms' orbitals, made orthogonal by Löwdin's method, and our own script averages over energy, so counts and shares are approximate.", "A shell's centre is the mean energy of the middle 80% of its filled states, over all its element's atoms, and its marks are the means around their 10% and 90% points. Its count includes its share of the bonds, so a formally empty shell has one too.", "Energies are from the valence-band top, and states are counted down to −12 eV. A shell may have gaps between its marks, so its centre is a mean and needn't be a level. Weight in a distant band can pull a mark far out, and the centre too.", "The shares of the highest filled and the lowest empty state are means over any states that are degenerate with them. Those within 0.3 eV can differ, since a flatter band nearby can outweigh that state.", "The rest of the states lies in shells that aren't named, such as most elements' outer s, or in no orbital, as between the atoms."], "caution": "Some of these results are doubtful; see the notes after them.", "values": {"filled_shells": {"C 2p": {"electrons_per_atom": 2.6, "centre_eV": -5.66, "lower_mark_eV": -9.6, "upper_mark_eV": -1.8}, "H 1s": {"electrons_per_atom": 0.6, "centre_eV": -6.14, "lower_mark_eV": -10.4, "upper_mark_eV": -3.8}, "O 2p": {"electrons_per_atom": 4.6, "centre_eV": -4.24, "lower_mark_eV": -8.2, "upper_mark_eV": -1.1}, "N 2p": {"electrons_per_atom": 3.5, "centre_eV": -7.26, "lower_mark_eV": -11.5, "upper_mark_eV": -3.0}, "Cl 3p": {"electrons_per_atom": 5.1, "centre_eV": -3.62, "lower_mark_eV": -6.8, "upper_mark_eV": -1.6}}, "shares_within_0.3_eV_of_the_valence_band_top_percent": {"C 2p": 51, "O 2p": 26, "Cl 3p": 21, "the rest": 2}, "shares_within_0.3_eV_of_the_conduction_band_bottom_percent": {"C 2p": 53, "O 2p": 43, "Cl 3p": 1, "the rest": 3}, "shares_of_the_highest_filled_state_percent": {"C 2p": 51, "O 2p": 24, "Cl 3p": 23, "the rest": 2}, "shares_of_the_lowest_empty_state_percent": {"C 2p": 52, "O 2p": 43, "Cl 3p": 2, "the rest": 3}}, "structure": {"cell": {"a": 4.965, "b": 11.137, "c": 11.502, "alpha": 96.21, "beta": 92.48, "gamma": 91.08}, "sites": [["C", "2i", 0.0064, 0.1596, 0.2385], ["C", "2i", 0.0352, 0.285, 0.2833], ["C", "2i", 0.0463, 0.3316, 0.8651], ["C", "2i", 0.1684, 0.1107, 0.1543], ["C", "2i", 0.2041, 0.3185, 0.7578], ["C", "2i", 0.2575, 0.3624, 0.235], ["C", "2i", 0.2535, 0.8721, 0.3852], ["C", "2i", 0.2782, 0.3838, 0.5731], ["C", "2i", 0.3764, 0.186, 0.1007], ["C", "2i", 0.4038, 0.2342, 0.7398], ["C", "2i", 0.4131, 0.3073, 0.1468], ["C", "2i", 0.4622, 0.7783, 0.3645], ["C", "2i", 0.4707, 0.2985, 0.5505], ["H", "2i", 0.0017, 0.5451, 0.3131], ["H", "2i", 0.0322, 0.7564, 0.1165], ["H", "2i", 0.0987, 0.8434, 0.4415], ["H", "2i", 0.121, 0.6077, 0.1433], ["H", "2i", 0.1608, 0.8946, 0.3031], ["H", "2i", 0.1776, 0.3664, 0.9403], ["H", "2i", 0.2203, 0.4477, 0.5126], ["H", "2i", 0.2924, 0.9789, 0.0547], ["H", "2i", 0.3456, 0.9556, 0.4301], ["H", "2i", 0.426, 0.7064, 0.5309], ["H", "2i", 0.4507, 0.1777, 0.8087], ["O", "2i", 0.1033, 0.6656, 0.6409], ["O", "2i", 0.1543, 0.9961, 0.1137], ["O", "2i", 0.2806, 0.4699, 0.278], ["O", "2i", 0.4996, 0.1336, 0.0187], ["N", "2i", 0.1487, 0.3906, 0.6735], ["Cl", "2i", 0.2374, 0.9271, 0.7045], ["Cl", "2i", 0.3437, 0.6076, 0.9121]], "relaxed_in": "r²SCAN+rVV10", "starting_structure": "a measured one from the Crystallography Open Database"}, "ground_state": {"method": "r²SCAN+rVV10", "program": "our DFT code", "energy_above_hull_meV_per_atom": 276, "magnetic_order": "none"}, "notes_on_the_results": {"notes": ["What a shell has below the lowest energy that is counted, as in the 2s bands of N, O and F, is left out, so its count can be short. That limit may run through a band here, so the marks and centres of H 1s and N 2p may depend on it.", "The remaining notes are on the crystal's structure and ground state.", "In our tests on crystals of molecules, so narrow a gap in r²SCAN+rVV10 was typically 25 to 40% narrower than HSE06's, which may itself be too narrow."]}, "run_times": {"this_property": ["Our DFT code, r²SCAN+rVV10 single point with density of states (62 atoms, 45 k-points, 275-point k-mesh for the density of states): 1.9 min on 16 vCPUs (AMD EPYC)."]}}